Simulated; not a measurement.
{"formula": "LaBi", "space_group": "Fm-3m", "property": "surface energy and work function", "of": {"face": "(1 0 0)", "termination": "LaBi, with LaBi at 3.31 Å beneath it as cut"}, "method": {"name": "r²SCAN+rVV10 on a slab", "program": "dft", "known_error": "In our r²SCAN tests, work functions were 0.2 eV too low on average and up to 0.7 (37 faces of 16 crystals), and five elements' mean surface energies within 21% of measurement; compounds' are untested."}, "notes": ["The surface stress is rough: in our test on one face of a metal, it went from 0.8 to 1.9 N/m with the mesh and the thickness.", "The cut breaks 9.1 La–Bi (3.31 Å) bonds per nm², for the two new faces together.", "The slab is bare and stoichiometric. A learned potential (PET-OMat) chose its cut and starting positions, from which r²SCAN+rVV10 relaxed it. A reconstruction may have been missed, and no other thickness was tried.", "The values leave out spin–orbit coupling."], "structure": {"cell": {"a": 6.626}, "sites": [["La", "4a", 0, 0, 0], ["Bi", "4b", 0.5, 0.5, 0.5]], "relaxed_in": "r²SCAN+rVV10", "starting_structure": "a calculated one from the Materials Project", "slab": {"atoms": 10, "thickness_A": 16.6, "surface_cell": {"a": 4.68, "b": 4.68, "gamma": 90.0}}}, "values": {"surface_energy_J_per_m2": 0.64, "work_function_eV": 3.8, "tensile_surface_stress_averaged_over_directions_N_per_m": 0.8, "outer_atoms_move_out_from_slab_middle_A": {"La": -0.1, "Bi": 0.05}}, "ground_state": {"method": "r²SCAN+rVV10", "program": "dft", "energy_above_hull_meV_per_atom": 0, "magnetic_order": "none"}, "notes_on_the_results": {"notes": ["The remaining notes are on the crystal's structure and ground state.", "Spin–orbit coupling takes the ground state's density of states at the Fermi level from 0.08 to 0.16 per eV per atom."]}, "run_times": {"this_property": ["The learned potential PET-OMat, first guess at the structure, which DFT may not use (2 atoms): 8 s on 4 vCPUs (AMD EPYC).", "The learned potential PET-OMat, screening and relaxations of candidate slabs, 3 runs (at most 112 atoms): from 23 s to 34 s (both of those: 1 face) on 16 vCPUs, summing to 85 s.", "r²SCAN+rVV10 relaxation in a fixed cell, 5 runs (cell with vacuum): from 12 s (10 atoms, 64 k-points, 4 steps) to 51 s (28 atoms, 24 k-points, 4 steps) on 16 vCPUs (AMD EPYC), summing to 2.4 min.", "r²SCAN+rVV10 single point, 5 runs: from 33 s (2 atoms, 2,880 k-points) to 79 s (4 atoms, 1,512 k-points) on 4 vCPUs (AMD EPYC), summing to 4.1 min.", "r²SCAN+rVV10 single point, 4 runs (cell with vacuum): from 21 s (14 atoms, 108 k-points) to 58 s (28 atoms, 54 k-points) on 16 vCPUs (AMD EPYC), summing to 2.2 min.", "r²SCAN+rVV10 single point with band energies, 2 runs (cell with vacuum): 41 s (16 atoms, 84 k-points, bands at 22 k-points) and 78 s (28 atoms, 54 k-points, bands at 14 k-points) on 16 vCPUs (AMD EPYC).", "Together these used 2.4 vCPU-hours.", "These runs were for 5 cuts of its faces together."]}}